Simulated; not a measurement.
{"material": "HfO2 with La on 12.5% of the cation sites and compensating vacancies on 3.12% of the O sites, as a (001) film at 0% biaxial strain", "series": ["HfO2 with 2n La on cation sites and n anion vacancies, in a cell of 32 formula units, as a (001) film at 0% strain: the number n changes", "Fluorite oxides with 4 La on cation sites and 2 anion vacancies, in a cell of 32 formula units, as a (001) film at 0% strain: the host changes", "HfO2 with 4 X on cation sites and 2 anion vacancies, in a cell of 32 formula units, as a (001) film at 0% strain: the element X changes", "HfO2 with 4 La on cation sites and 2 anion vacancies, in a cell of 32 formula units, as a (001) film: the strain changes"], "method": "Plane-wave PAW DFT in our DFT code, with static nuclei, in a neutral periodic cell of 32 formula units, Hf28La4O62. Structures were searched with the learned potential PET-MAD, which also proposed the steps, and relaxed on r²SCAN+rVV10's forces at the k-point (¼, ¼, ¼). Values in r²SCAN, PBEsol and LDA are each relaxed again in that functional, on its own lattice, and HSE06's are single points on the r²SCAN+rVV10 structures. Energies, gaps and charges are taken on four k-points that include Γ, after a search for lower electronic states, which also tries spin in the main method, and in the others if the gap is narrow. A gap is between the last filled and the first empty level there, a defect's included. The smooth cutoff is centred at 570 eV, or 510 eV in HSE06. The film is a bulk cell with no surfaces, whose plane is held at this strain from the same composition's stress-free polar phase (positive is tensile). It can stretch and shear out of that plane. The polar phase's long axis is a, its polar and spacer layers alternate along b, and its polar axis is c. Space groups are those of the pure oxides. The starting state was tested for a plateau by relaxing its atoms further, towards 0.001 eV/Å, and then its cell if they moved, and any fall of over 0.5 meV per formula unit was kept. The reversed states and any minimum on a route weren't tested so. The cations are in one fixed quasi-random arrangement. Coordinations are Hoppe's effective ones, with their weighted bond lengths. The dopants' and vacancies' sites aren't searched again in the reversed state, so it can differ in energy. Uniform reversal is a climbing elastic band on which the rows of anions along c are held in step, as is the ions' net shift along a and b. The atoms are otherwise free. A barrier is its top over the starting state. That top wasn't tested for a second unstable direction, so a lower way may lie beside it. The polarisation is half the charge that a reversal moves along c, by Berry phases. Those phases, and the images' and the reversed state's energies, are at (¼, ¼, ¼). The steepest slope is the field along c at which the band's own path would run downhill throughout. Nothing is relaxed in a field, so it only estimates the intrinsic coercive field. Real films switch by nuclei and moving walls, at lower fields. The free path holds no atoms, and its barrier depends on the cell's size. It was searched with PET-MAD, on which its way between the saddles rests. The other methods have only the saddle that is highest in the main one.", "known_errors": ["The checks against measurements give mean differences, for r²SCAN+rVV10 unless another method is named. Our marks were set beforehand. A value's is in brackets, and changes between compositions or stresses have to be within 50% of their size, with 80% going the right way.", "The polarisation by the tetragonal route, against spontaneous ones inferred from Y-doped HfO2 films: 12% off on 3 values (mark 20%). This met our marks.", "That polarisation, against √3 times the remanent one of (111) HfO2 films with Ce, Y or Zr: 2.1 times as large on 5 values (mark 20%); the changes are 46% off; 2 of 2 go the right way. This missed our marks. A remanent value counts only the part of a film that is polar and switches.", "The steepest slope of a uniform reversal's energy against its polarisation, on the route where it's least, against the coercive fields along c of (111) HfO2 films with Ce, Y or Zr: 7.7 times as large on 5 values (mark 50%). This missed our marks. Films switch by nuclei and moving walls.", "Barriers have no measured values. Other dopants weren't checked, nor the effects of vacancies or strain.", "VASP's r²SCAN+rVV10 differs by 4% on 22 barriers (of 74 meV per formula unit on average).", "In undoped crystals, on 24 barriers (of 106 meV per formula unit on average), the differences from the RPA are 5% for r²SCAN+rVV10, 7% for r²SCAN, 5% for PBEsol, 9% for LDA and 12% for HSE06.", "The free path is searched twice, the second time harder, and the lower sound one is kept. ", "Our DFT code warns that the Berry phases' mesh is coarse, but 2×2×4 k-points changed 15 polarisations by 0.3% at most.", "Another quasi-random arrangement of the dopants changed 48 uniform barriers by 11% on average, and 37 meV per formula unit at most."], "starting_state": {"r²SCAN+rVV10": {"a_b_c_A": [5.269, 5.094, 5.143], "angles_deg": [89.1, 90.0, 90.0], "volume_per_cation_site_A3": 34.5, "by_element": {"La": {"coordination": 7.1, "bond_A": 2.423, "bader_charge_e": 2.15}, "Hf": {"coordination": 6.4, "bond_A": 2.124, "bader_charge_e": 2.72}, "O": {"coordination": 3.2, "bond_A": 2.137, "bader_charge_e": -1.37}}, "mean_anion_shifts_from_fluorite_A": {"tetragonal_along_a": 0.313, "polar_along_c": 0.22, "antipolar_along_c": 0.225}, "mean_stress_in_the_plane_GPa": -0.2}, "gap_eV": {"r²SCAN+rVV10": 4.33, "HSE06": 5.45}}, "uniform_reversal": {"by the tetragonal structure": {"motion": "The threefold oxygens go back through their fluorite sites, and the same layers end polar.", "no_band_to_a_reversed_state": "In r²SCAN+rVV10 the reversed state relaxed to a structure nearer to the tetragonal phase. It ended 0.44 Å rms from the pure tetragonal phase, with 7 atoms over 0.7 Å from its sites, and 36% of the way to the polar phase."}, "with the layers changing roles": {"motion": "The spacer layers turn polar as the polar ones turn into spacers. Halfway is the Pbcn structure, or the tetragonal one where the antipolar shift vanishes.", "no_band_to_a_reversed_state": "In r²SCAN+rVV10 the reversed state distorted past our own limits for counting it as that phase, or changed its variant. It ended 0.32 Å rms from the pure polar phase, with 5 atoms over 0.7 Å from its sites, and 33% of the way to the tetragonal phase."}, "across the cation planes": {"motion": "The threefold oxygens go on through a plane of cations, by the Pbcm structure. That moves charge the opposite way to the other two routes.", "barrier_meV_per_formula_unit": {"r²SCAN+rVV10": 187.1, "r²SCAN": 189.6, "PBEsol": 180.6, "LDA": 187.3, "HSE06": 201.2}, "polarisation_uC_per_cm2": {"r²SCAN+rVV10": 73.7, "r²SCAN": 74.5, "PBEsol": 74.3, "LDA": 75.2}, "reversed_state's_energy_meV_per_formula_unit": {"r²SCAN+rVV10": 57.3, "r²SCAN": 53.9, "PBEsol": 50.7, "LDA": 55.5}, "no_field": "In r²SCAN+rVV10, r²SCAN, PBEsol and LDA the band takes another way, or is too irregular for one.", "r²SCAN+rVV10": {"anions'_mean_travel_against_the_cations_A": 0.814, "effective_charge_of_an_anion_over_that_travel_e": -2.01, "images": {"charge_switched_uC_per_cm2": [0.0, 7.1, 14.2, 23.3, 34.7, 48.3, 63.5, 78.2, 92.9, 107.1, 121.4, 133.7, 145.1, 139.7, 134.5, 142.3, 147.5], "energy_meV_per_formula_unit": [0.0, 13.9, 45.2, 78.6, 112.3, 145.3, 167.7, 182.9, 187.0, 172.9, 135.5, 116.1, 119.8, 102.6, 107.3, 97.7, 57.3], "largest_force_left_eV_per_A": 0.07}}, "top": {"r²SCAN+rVV10": {"a_b_c_A": [5.269, 5.094, 5.114], "angles_deg": [89.5, 91.2, 90.0], "volume_per_cation_site_A3": 34.3, "by_element": {"La": {"coordination": 7.2, "bond_A": 2.43, "bader_charge_e": 2.15}, "Hf": {"coordination": 6.0, "bond_A": 2.109, "bader_charge_e": 2.7}, "O": {"coordination": 3.0, "bond_A": 2.117, "bader_charge_e": -1.36}}, "mean_anion_shifts_from_fluorite_A": {"tetragonal_along_a": 0.352, "polar_along_c": 0.727, "antipolar_along_c": 0.717}, "mean_stress_in_the_plane_GPa": -0.8}, "gap_eV": {"r²SCAN+rVV10": 3.52, "HSE06": 4.6}}}}, "lowest_free_path_found": {"search": "PET-MAD relaxed 2 paths, towards 1 reversed state. The one that was kept, by its r²SCAN+rVV10 top, began as the route across the cation planes, taken by single rows of oxygen. It has 13 high summits in PET-MAD, of which r²SCAN+rVV10 refined 1.", "barrier_meV_per_formula_unit": {"r²SCAN+rVV10": 81.3, "r²SCAN": 77.2, "PBEsol": 74.9, "LDA": 80.9, "HSE06": 77.4}, "PET-MAD": {"deepest_well_on_the_way_under_both_polar_states_meV_per_formula_unit": 5}, "r²SCAN+rVV10": {"barrier_eV_per_cell": 2.6, "barrier_over_the_lowest_uniform_one": 0.43, "rows_of_oxygen_at_the_top": {"under a fifth of the way": 0, "on their way": 0, "over four fifths of the way": 8}}, "top": {"r²SCAN+rVV10": {"a_b_c_A": [5.269, 5.094, 5.171], "angles_deg": [89.7, 89.7, 90.0], "volume_per_cation_site_A3": 34.69, "by_element": {"La": {"coordination": 6.5, "bond_A": 2.381, "bader_charge_e": 2.14}, "Hf": {"coordination": 6.4, "bond_A": 2.12, "bader_charge_e": 2.71}, "O": {"coordination": 3.2, "bond_A": 2.133, "bader_charge_e": -1.36}}, "mean_anion_shifts_from_fluorite_A": {"tetragonal_along_a": 0.239, "polar_along_c": 1.03, "antipolar_along_c": 1.029}, "mean_stress_in_the_plane_GPa": -1.0}, "gap_eV": {"r²SCAN+rVV10": 3.71, "HSE06": 4.79}}}, "changes": {"from": "HfO2 with La on 12.5% of the cation sites and compensating vacancies on 3.12% of the O sites, stress-free", "the barrier to uniform reversal across the cation planes, in meV per formula unit": {"r²SCAN+rVV10": 2.2, "r²SCAN": 1.0, "PBEsol": 2.4, "LDA": 2.2, "HSE06": 0.8, "methods_agree_on_the_sign": "too close to tell", "note": "The other case's record lists a doubt on this."}, "the barrier on the lowest free path found, in meV per formula unit": {"r²SCAN+rVV10": -7.5, "r²SCAN": -9.6, "PBEsol": -9.6, "LDA": -11.2, "HSE06": -10.6, "methods_agree_on_the_sign": "yes", "note": "The other case's record lists a doubt on this."}, "the polarisation that reverses across the cation planes, in μC/cm²": {"r²SCAN+rVV10": -0.5, "r²SCAN": -0.4, "PBEsol": -0.2, "LDA": 0.2, "methods_agree_on_the_sign": "too close to tell", "note": "The other case's record lists a doubt on this."}}, "r²SCAN+rVV10_structure_at_the_top_across_the_cation_planes": {"cell_A": [[10.537, 0.0, 0.0], [0.0, 10.188, 0.0], [-0.217, 0.084, 10.226]], "fractional_positions": {"La": "0.9936 0.9954 0.9761; 0.2514 0.4910 0.2115; 0.4989 0.4915 0.4602; 0.4948 0.7528 0.7211", "Hf": "0.0119 0.0091 0.4778; 0.9831 0.2462 0.2182; 0.9842 0.2416 0.7048; 0.0101 0.5225 0.9738; 0.0268 0.5093 0.4651; 0.9869 0.7334 0.2118; 0.9812 0.7266 0.7188; 0.2344 0.0134 0.1996; 0.2091 0.9965 0.7392; 0.2553 0.2403 0.9600; 0.2549 0.2205 0.4598; 0.2331 0.5169 0.7277; 0.2706 0.7503 0.9676; 0.2577 0.7386 0.4730; 0.5219 0.0158 0.9496; 0.5112 0.0025 0.4530; 0.4927 0.2432 0.2046; 0.4748 0.2421 0.7335; 0.5145 0.5180 0.9865; 0.4884 0.7492 0.2117; 0.7384 0.0201 0.2304; 0.7453 0.9962 0.7258; 0.7644 0.2404 0.9749; 0.7862 0.2598 0.4604; 0.7352 0.5148 0.2325; 0.7348 0.5070 0.6969; 0.7634 0.7253 0.9576; 0.7650 0.7372 0.4693", "O": "0.1309 0.1750 0.1011; 0.1185 0.1404 0.3426; 0.1270 0.1433 0.5983; 0.1167 0.1571 0.8385; 0.0477 0.4247 0.2559; 0.2044 0.4130 0.4866; 0.0590 0.4199 0.7116; 0.1733 0.4194 0.9742; 0.1227 0.6534 0.0903; 0.1194 0.6599 0.3489; 0.1171 0.6481 0.5946; 0.1232 0.6459 0.8426; 0.0611 0.9166 0.2168; 0.1844 0.9196 0.5188; 0.0353 0.9194 0.7366; 0.2034 0.9372 0.9722; 0.3762 0.1124 0.0947; 0.3548 0.0749 0.3485; 0.4192 0.1594 0.5689; 0.3667 0.1046 0.8456; 0.3693 0.3211 0.3343; 0.3177 0.3403 0.7794; 0.4096 0.3508 0.0460; 0.3843 0.6237 0.0865; 0.3762 0.6441 0.3376; 0.3505 0.6085 0.5941; 0.3737 0.5928 0.8513; 0.3140 0.8414 0.1978; 0.4235 0.8455 0.5052; 0.2905 0.8269 0.7698; 0.4565 0.8395 0.9863; 0.6223 0.1349 0.0863; 0.6234 0.1630 0.3538; 0.6264 0.1798 0.8358; 0.5573 0.4325 0.2270; 0.7102 0.4365 0.4601; 0.5560 0.4087 0.6831; 0.6734 0.4051 0.0060; 0.6273 0.6552 0.0944; 0.6310 0.6652 0.3388; 0.6398 0.6483 0.5900; 0.6340 0.6101 0.8494; 0.5632 0.9283 0.2708; 0.6833 0.9279 0.5240; 0.5540 0.9770 0.7417; 0.7038 0.9224 0.9524; 0.8582 0.1193 0.1084; 0.8764 0.1007 0.3494; 0.8687 0.0983 0.5934; 0.8624 0.1288 0.8370; 0.8081 0.3307 0.2611; 0.9635 0.3193 0.4837; 0.8033 0.3257 0.6784; 0.9297 0.3417 0.0119; 0.8653 0.5946 0.0999; 0.8785 0.6132 0.3465; 0.8781 0.6006 0.5886; 0.8726 0.5812 0.8355; 0.8142 0.8447 0.2262; 0.9323 0.8360 0.4992; 0.7968 0.8113 0.7461; 0.9446 0.7810 0.9713"}}, "notes_on_the_results": {"doubts": ["On the route across the cation planes, in r²SCAN+rVV10, r²SCAN, PBEsol and LDA, an atom ends on another site than its own, as when it fills a vacancy. That hop is part of the route's energies and of the charge that it moves."]}, "run_times": ["tighter r²SCAN+rVV10 relaxations of the phases in our DFT code, 5 runs (94 atoms): 72 to 96 s each on 8 vCPUs (AMD EPYC 9755, Intel Xeon).", "one route's r²SCAN+rVV10 relaxations and elastic bands in our DFT code, with starts and steps from PET-MAD, 3 runs (94 atoms): 284 to 1,333 s each on 8 vCPUs (AMD EPYC 9755).", "a search for paths with PET-MAD, and its r²SCAN+rVV10 saddles in our DFT code, 2 runs (94 atoms): 913 to 1,145 s each on 16 vCPUs (Intel Xeon 6975P-C).", "r²SCAN+rVV10 single points in our DFT code, with a search for lower electronic states and Bader charges (94 atoms): 2,251 s on 8 vCPUs (AMD EPYC 9755).", "the phases, bands and saddle relaxed again in r²SCAN, in our DFT code, with steps from PET-MAD (94 atoms): 1,302 s on 8 vCPUs (AMD EPYC 9755).", "tighter r²SCAN relaxations of the phases in our DFT code (94 atoms): 358 s on 8 vCPUs (AMD EPYC 9755).", "r²SCAN single points in our DFT code, with a search for lower electronic states (94 atoms): 715 s on 8 vCPUs (AMD EPYC 9755).", "the phases, bands and saddle relaxed again in PBEsol, in our DFT code, with steps from PET-MAD (94 atoms): 1,365 s on 8 vCPUs (AMD EPYC 9755).", "tighter PBEsol relaxations of the phases in our DFT code (94 atoms): 292 s on 8 vCPUs (AMD EPYC 9755).", "PBEsol single points in our DFT code, with a search for lower electronic states (94 atoms): 177 s on 8 vCPUs (AMD EPYC 9755).", "the phases, bands and saddle relaxed again in LDA, in our DFT code, with steps from PET-MAD (94 atoms): 1,206 s on 8 vCPUs (AMD EPYC 9755).", "tighter LDA relaxations of the phases in our DFT code (94 atoms): 231 s on 8 vCPUs (AMD EPYC 9755).", "LDA single points in our DFT code, with a search for lower electronic states (94 atoms): 159 s on 8 vCPUs (AMD EPYC 9755).", "HSE06 single points in our DFT code, with a search for lower electronic states (94 atoms): 59 s on one H100.", "r²SCAN+rVV10 single points in our DFT code, with a search for lower electronic states and Berry phases (94 atoms): 1,550 s on 8 vCPUs (Intel Xeon 6975P-C).", "r²SCAN single points in our DFT code, with a search for lower electronic states and Berry phases (94 atoms): 1,073 s on 8 vCPUs (AMD EPYC 9755).", "PBEsol single points in our DFT code, with a search for lower electronic states and Berry phases (94 atoms): 353 s on 8 vCPUs (AMD EPYC 9755).", "LDA single points in our DFT code, with a search for lower electronic states and Berry phases (94 atoms): 322 s on 8 vCPUs (AMD EPYC 9755)."]}